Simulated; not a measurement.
{"formula": "Na2PaMoO6", "space_group": "C2/m", "property": "Bader charges", "method": {"name": "r²SCAN, with Bader's analysis of the density", "program": "our DFT code", "known_error": "In our tests on over 100 crystals, our DFT code's and VASP's mean charges of an element differed by 0.01 e in the median, and by about 0.3 e at most, in perchlorates, where our DFT code's match a calculation with all the electrons."}, "notes": ["A Bader charge is not an oxidation state: in a salt it's usually smaller, and in an alloy it also counts how the atoms share the space.", "Our own script averages the atoms' charges, and gives any maximum of the density on a bond between two like atoms of a non-metal or metalloid to those atoms.", "The values leave out spin–orbit coupling.", "The remaining notes are on the crystal's structure and ground state.", "Few compounds of Pa have been made, so a missing competing phase is likelier than usual.", "r²SCAN can choose the wrong magnetic order, or give one to a crystal that really has none."], "caution": "The crystal's structure or ground state is in some doubt; see the notes after the results.", "values": {"mean_charges_e": {"Na": 0.89, "Pa": 2.94, "Mo": 2.66, "O": -1.23}, "mean_basin_volumes_Å3": {"Na": 8.6, "Pa": 15.9, "Mo": 9.4, "O": 14.7}}, "structure": {"cell": {"a": 9.78, "b": 5.793, "c": 5.642, "beta": 125.21}, "sites": [["Na", "4i", 0.2521, 0, 0.7767], ["Pa", "2a", 0, 0, 0], ["Mo", "2d", 0, 0.5, 0.5], ["O", "4i", 0.2742, 0, 0.3772], ["O", "8j", 0.055, 0.257, 0.7965]], "relaxed_in": "r²SCAN", "starting_structure": "a calculated one from the Alexandria database"}, "ground_state": {"method": "r²SCAN", "program": "our DFT code", "energy_above_hull_meV_per_atom": 116, "magnetic_order": "antiferromagnetic"}, "notes_on_the_results": {"notes": ["The remaining notes are on the crystal's structure and ground state.", "Without a U, the gap in r²SCAN of a compound with moments on an open d shell can be several times too narrow."]}, "run_times": {"this_property": ["Our DFT code, r²SCAN single point with Bader charges (20 atoms, 360 k-points, spin-polarised): 2.6 min on 16 vCPUs (Intel Xeon)."]}}